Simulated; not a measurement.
{"formula": "Fe15ZnAl4", "space_group": "P4/mmm", "property": "Bader charges", "method": {"name": "r²SCAN, with Bader's analysis of the density", "program": "our DFT code", "known_error": "In our tests on over 100 crystals, our DFT code's and VASP's mean charges of an element differed by 0.01 e in the median, and by about 0.3 e at most, in perchlorates, where our DFT code's match a calculation with all the electrons."}, "notes": ["Sites are numbered by element in the order of the structure's list, and are given only where an element's atoms differ by 0.05 e or more.", "A Bader charge is not an oxidation state: in a salt it's usually smaller, and in an alloy it also counts how the atoms share the space.", "Our own script averages the atoms' charges, and gives any maximum of the density on a bond between two like atoms of a non-metal or metalloid to those atoms.", "Electrons between the atoms, as in an electride, count as an atom's unless the density has a maximum there.", "The remaining notes are on the crystal's structure and ground state.", "r²SCAN puts the magnetic metals Cr, Fe and Co too low in energy beside many of their compounds, so one that has been made can seem unstable, most of all where that element is among its competing phases.", "r²SCAN can give a metal moments that are too large, or that the real one lacks, and can choose the wrong order."], "values": {"mean_charges_e": {"Fe": -0.36, "Zn": -0.12, "Al": 1.39}, "charges_of_unlike_sites_e": {"Fe1": 0.04, "Fe2": -0.45, "Fe3": -0.47, "Fe4": -0.48, "Fe5": -0.21, "Fe6": -0.45}, "mean_basin_volumes_Å3": {"Fe": 13.3, "Zn": 12.2, "Al": 7.6}}, "structure": {"cell": {"a": 3.635, "c": 18.277}, "sites": [["Fe", "1a", 0, 0, 0], ["Fe", "2e", 0, 0.5, 0.5], ["Fe", "2g", 0, 0, 0.2002], ["Fe", "2g", 0, 0, 0.4], ["Fe", "4i", 0, 0.5, 0.1], ["Fe", "4i", 0, 0.5, 0.2999], ["Zn", "1c", 0.5, 0.5, 0], ["Al", "2h", 0.5, 0.5, 0.1996], ["Al", "2h", 0.5, 0.5, 0.3999]], "relaxed_in": "r²SCAN", "starting_structure": "a calculated one from the Alexandria database"}, "ground_state": {"method": "r²SCAN", "program": "our DFT code", "energy_above_hull_meV_per_atom": 19, "magnetic_order": "ferromagnetic"}, "run_times": {"this_property": ["Our DFT code, r²SCAN single point with Bader charges (20 atoms, 900 k-points, spin-polarised): 2.4 min on 16 vCPUs (Intel Xeon)."]}}